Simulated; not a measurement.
{"series": "Wet etching by H₂O₂, as an oxidant, with 3 further water molecules: Ga(OH)₂(H₂O) bound to an element of group V", "what_changes": "the group that leaves", "about": "These values are gathered from the members' own records, and the series may have further members that aren't given here. A pair of members is compared in the methods that have both. The methods disagree on it if two put it in opposite orders, each by more than any stated margin, and it's otherwise too close to tell if one is within that margin. Signs are counted likewise. A percentage is null where the mean size is within the margin. Agreement between methods doesn't show that they're right.", "quantities": [{"quantity": "the free-energy barrier at 25 °C, in kJ/mol, as the largest rise from the separate reactants, their complex or an intermediate", "methods_and_checks": ["Each cluster is a free molecule, whose name gives the bond that breaks after a dash, or as atoms 1 and 2 of its SMILES, and one step's rate isn't a film's etch rate. The functionals' values are def2-TZVPD single points by PySCF 2.15.1, in SMD water unless another continuum is named, on B3LYP-D4's structures, which a learned potential proposed, and with B3LYP-D4's vibrations. Any CCSD(T) is Psi4 1.11's DLPNO, with MP2's correction to the basis limit and ωB97M-V's solvation. The separate reactants are the cluster alone, and the etchant with its waters, each at 1 mol/L but for water, which is pure. Every method's barrier is along the path whose top is the lowest found by ωB97M-V, though it may start from a minimum beside that path, and every method's highest free energy is on that same path, which needn't be the lowest by the other methods. These calculations missed their check against measurements. ωB97M-V's barriers are 13 kJ/mol (17%) off on average for molecules in water, and order 49 of 53 clearly different pairs rightly, but its differences are about as far off as the measured ones are large. Against films' etch rates it's 27 kJ/mol (30%) off for Si, Ge and their compounds, and 44 (54%) too low for metals' oxides. It orders only 24 of 35 clear pairs of films rightly, and wrongly makes nitride faster than silica in dilute HF, and Ge slower than Si in H₂O₂.", "A metal starts with at most four neighbours here, fewer than it has in many solids, and so may react far more easily than its film. Its levels include its uptake of water, which is taken to be fast, so they aren't like for like with a nonmetal's. It can take up only the case's own few waters, which it shares with any second metal, so it may still have too few.", "In our oxidations by peroxides, ωB97M-V is on average 14 kJ/mol (about 12% of the barrier) above CCSD(T) at 100 highest saddles whose O–O is over 1.7 Å, by up to 49, but on average level with it at 292 shorter ones. So a barrier with a long O–O is probably too high, and its choice between two mechanisms with unlike O–O lengths is unreliable.", "The products' complex is the lowest oxidised form that was found, which may lie further steps beyond the last saddle."], "members": [{"member": "Ga(OH)₂(H₂O)–NH₂", "note": "Oxidation in several steps. The cluster's form has NH₃(Ga) and OH(Ga) in place of the named form's NH₂(Ga) and OH₂(Ga), since none was found that is clearly lower by ωB97M-V.", "ωB97M-V": 162.2, "PBE0-D3(BJ)": 148.5, "r²SCAN-D4": 106.7, "LC-ωPBE-D3(BJ)": 188.4, "ωB97M-V in C-PCM": 155.3}, {"member": "Ga(OH)₂(H₂O)–PH₂", "note": "Oxidation in several steps.", "ωB97M-V": 101.6, "PBE0-D3(BJ)": 97.0, "r²SCAN-D4": 63.4, "LC-ωPBE-D3(BJ)": 120.8, "CCSD(T)": 83.9, "ωB97M-V in C-PCM": 99.0}, {"member": "Ga(OH)₂(H₂O)–AsH₂", "note": "Oxidation in several steps. Its record lists a doubt.", "ωB97M-V": 120.6, "PBE0-D3(BJ)": 102.6, "r²SCAN-D4": 63.1, "LC-ωPBE-D3(BJ)": 143.9, "CCSD(T)": 107.8, "ωB97M-V in C-PCM": 132.0}, {"member": "Ga(OH)₂(H₂O)–SbH₂", "note": "Oxidation in several steps. Its record lists a doubt.", "ωB97M-V": 106.3, "PBE0-D3(BJ)": 92.4, "LC-ωPBE-D3(BJ)": 128.8, "ωB97M-V in C-PCM": 117.3}]}, {"quantity": "the path's highest free energy above the separate reactants at 25 °C, in kJ/mol", "methods_and_checks": ["Each cluster is a free molecule, whose name gives the bond that breaks after a dash, or as atoms 1 and 2 of its SMILES, and one step's rate isn't a film's etch rate. The functionals' values are def2-TZVPD single points by PySCF 2.15.1, in SMD water unless another continuum is named, on B3LYP-D4's structures, which a learned potential proposed, and with B3LYP-D4's vibrations. Any CCSD(T) is Psi4 1.11's DLPNO, with MP2's correction to the basis limit and ωB97M-V's solvation. The separate reactants are the cluster alone, and the etchant with its waters, each at 1 mol/L but for water, which is pure. Every method's barrier is along the path whose top is the lowest found by ωB97M-V, though it may start from a minimum beside that path, and every method's highest free energy is on that same path, which needn't be the lowest by the other methods. These calculations missed their check against measurements. ωB97M-V's barriers are 13 kJ/mol (17%) off on average for molecules in water, and order 49 of 53 clearly different pairs rightly, but its differences are about as far off as the measured ones are large. Against films' etch rates it's 27 kJ/mol (30%) off for Si, Ge and their compounds, and 44 (54%) too low for metals' oxides. It orders only 24 of 35 clear pairs of films rightly, and wrongly makes nitride faster than silica in dilute HF, and Ge slower than Si in H₂O₂.", "A metal starts with at most four neighbours here, fewer than it has in many solids, and so may react far more easily than its film. Its levels include its uptake of water, which is taken to be fast, so they aren't like for like with a nonmetal's. It can take up only the case's own few waters, which it shares with any second metal, so it may still have too few.", "In our oxidations by peroxides, ωB97M-V is on average 14 kJ/mol (about 12% of the barrier) above CCSD(T) at 100 highest saddles whose O–O is over 1.7 Å, by up to 49, but on average level with it at 292 shorter ones. So a barrier with a long O–O is probably too high, and its choice between two mechanisms with unlike O–O lengths is unreliable.", "The products' complex is the lowest oxidised form that was found, which may lie further steps beyond the last saddle."], "members": [{"member": "Ga(OH)₂(H₂O)–NH₂", "ωB97M-V": 162.2, "PBE0-D3(BJ)": 148.5, "r²SCAN-D4": 106.7, "LC-ωPBE-D3(BJ)": 188.4, "ωB97M-V in C-PCM": 155.3}, {"member": "Ga(OH)₂(H₂O)–PH₂", "ωB97M-V": 96.0, "PBE0-D3(BJ)": 80.3, "r²SCAN-D4": 43.5, "LC-ωPBE-D3(BJ)": 114.1, "CCSD(T)": 83.9, "ωB97M-V in C-PCM": 83.0}, {"member": "Ga(OH)₂(H₂O)–AsH₂", "ωB97M-V": 118.8, "PBE0-D3(BJ)": 90.2, "r²SCAN-D4": 47.1, "LC-ωPBE-D3(BJ)": 140.7, "CCSD(T)": 107.8, "ωB97M-V in C-PCM": 120.3}, {"member": "Ga(OH)₂(H₂O)–SbH₂", "ωB97M-V": 106.3, "PBE0-D3(BJ)": 82.1, "LC-ωPBE-D3(BJ)": 128.8, "ωB97M-V in C-PCM": 104.7}]}, {"quantity": "the free energy of the whole reaction with the neutral reagent, between separate molecules with no explicit water at 25 °C, in kJ/mol", "methods_and_checks": ["Each cluster is a free molecule, whose name gives the bond that breaks after a dash, or as atoms 1 and 2 of its SMILES, and one step's rate isn't a film's etch rate. The functionals' values are def2-TZVPD single points by PySCF 2.15.1, in SMD water unless another continuum is named, on B3LYP-D4's structures, which a learned potential proposed, and with B3LYP-D4's vibrations. Any CCSD(T) is Psi4 1.11's DLPNO, with MP2's correction to the basis limit and ωB97M-V's solvation. The separate reactants are the cluster alone, and the etchant with its waters, each at 1 mol/L but for water, which is pure.", "Against eight measured equilibria, ωB97M-V's net reactions are 28 kJ/mol (109%) too favourable for the four in which HF replaces a borate's OH, and 6 (47%) off on average for the rest."], "members": [{"member": "Ga(OH)₂(H₂O)–NH₂", "note": "The form of [NH2][Ga]([OH])([OH])<-[OH2] that is used has NH₃(Ga) and OH(Ga) in place of the named form's NH₂(Ga) and OH₂(Ga), since none was found that is clearly lower by ωB97M-V. The form of N[O][Ga]([OH])([OH])<-[OH2] that is used has NH₃(O) and OH(Ga) in place of the named form's NH₂(O) and OH₂(Ga), since none was found that is clearly lower by ωB97M-V.", "ωB97M-V": -76.0, "PBE0-D3(BJ)": -77.9, "r²SCAN-D4": -75.6, "LC-ωPBE-D3(BJ)": -78.5, "CCSD(T)": -76.9, "ωB97M-V in C-PCM": -82.7}, {"member": "Ga(OH)₂(H₂O)–PH₂", "ωB97M-V": -337.3, "PBE0-D3(BJ)": -322.6, "r²SCAN-D4": -328.5, "LC-ωPBE-D3(BJ)": -336.5, "CCSD(T)": -344.1, "ωB97M-V in C-PCM": -336.1}, {"member": "Ga(OH)₂(H₂O)–AsH₂", "note": "The form of [OH][Ga]([OH])(<-[OH2])[O][AsH2] that is used has OH(As)(Ga) and OH(Ga) in place of the named form's O(As)(Ga) and OH₂(Ga), since none was found that is clearly lower by ωB97M-V.", "ωB97M-V": -310.3, "PBE0-D3(BJ)": -292.1, "r²SCAN-D4": -298.9, "LC-ωPBE-D3(BJ)": -309.0, "CCSD(T)": -316.4, "ωB97M-V in C-PCM": -293.4}, {"member": "Ga(OH)₂(H₂O)–SbH₂", "note": "The form of [OH][Ga]([OH])(<-[OH2])[O][SbH2] that is used has OH(Ga) and OH(Ga)(Sb) in place of the named form's O(Ga)(Sb) and OH₂(Ga), since none was found that is clearly lower by ωB97M-V.", "ωB97M-V": -344.0, "PBE0-D3(BJ)": -326.0, "r²SCAN-D4": -337.3, "LC-ωPBE-D3(BJ)": -346.4, "CCSD(T)": -354.1, "ωB97M-V in C-PCM": -327.0}], "agreement": {"margin": 4.0, "all methods": {"on_each_member's_sign": {"agree": 4, "disagree": 0}, "on_each_pair's_order": {"agree": 5, "disagree": 1}}, "PBE0-D3(BJ) against ωB97M-V": {"on_each_member's_sign": {"agree": 4, "disagree": 0}, "on_each_pair's_order": {"agree": 5, "disagree": 0, "too_close_to_tell": 1}, "mean_difference": 12.2, "mean_absolute_difference_as_percent_of_the_mean_size": 4.9, "mean_absolute_difference_in_changes_between_members_as_percent_of_their_mean_size": 7.7}, "r²SCAN-D4 against ωB97M-V": {"on_each_member's_sign": {"agree": 4, "disagree": 0}, "on_each_pair's_order": {"agree": 6, "disagree": 0}, "mean_difference": 6.83, "mean_absolute_difference_as_percent_of_the_mean_size": 2.6, "mean_absolute_difference_in_changes_between_members_as_percent_of_their_mean_size": 4.2}, "LC-ωPBE-D3(BJ) against ωB97M-V": {"on_each_member's_sign": {"agree": 4, "disagree": 0}, "on_each_pair's_order": {"agree": 6, "disagree": 0}, "mean_difference": -0.7, "mean_absolute_difference_as_percent_of_the_mean_size": 0.7, "mean_absolute_difference_in_changes_between_members_as_percent_of_their_mean_size": 1.8}, "CCSD(T) against ωB97M-V": {"on_each_member's_sign": {"agree": 4, "disagree": 0}, "on_each_pair's_order": {"agree": 6, "disagree": 0}, "mean_difference": -5.98, "mean_absolute_difference_as_percent_of_the_mean_size": 2.2, "mean_absolute_difference_in_changes_between_members_as_percent_of_their_mean_size": 3.4}, "ωB97M-V in C-PCM against ωB97M-V": {"on_each_member's_sign": {"agree": 4, "disagree": 0}, "on_each_pair's_order": {"agree": 5, "disagree": 1}, "mean_difference": 7.1, "mean_absolute_difference_as_percent_of_the_mean_size": 3.9, "mean_absolute_difference_in_changes_between_members_as_percent_of_their_mean_size": 10.4}}}]}